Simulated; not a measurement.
{"property": "capture of carriers at a defect's level", "host": "4H-SiC", "formula": "SiC", "space_group": "P6_3mc", "defect": "P on a site of C next to an interstitial O", "symbol": "P_C–O_i", "level": "(0/-1)", "lies_on": "the quasi-cubic site of C", "series": ["Capture at the levels of P_C–O_i in 4H-SiC", "Capture at the (0/-1) level of P_C in 4H-SiC, alone and with a neighbouring defect", "Capture at the (0/-1) level of O_i in 4H-SiC, alone and with a neighbouring defect"], "method": "Every value is calculated by DFT, and not measured, in our plane-wave PAW DFT code. Each is under its method's name: the screened hybrid HSE06; DD-r²SCAN, which is r²SCAN with a share of 1/ε∞ = 0.151 of unscreened exact exchange; the middle-range hybrid HISS; or plain r²SCAN, whose gap is too narrow. The cell has 160 sites, on r²SCAN's lattice, with a shifted 2×2×2 k-mesh and smooth cutoffs centred on 510 eV (HSE06 and HISS) and 540 eV (DD-r²SCAN and r²SCAN). Each charge's start came from a search of many sites, shapes and spins in r²SCAN and HSE06, on an earlier build, or from further HSE06 relaxations that bettered it. HSE06 relaxed those starts. To find two states that a downhill path joins, one charge's structure is then given the other charge and relaxed. Each method relaxed both states at those spins, and followed each along the line through the minima, with closed shells kept unpolarised. Lower electronic states were searched for at both minima's structures, and not at the other points. The points take a looser SCF tolerance than the default, which moved a test's energy by under 0.2 meV. Where the carrier leaves its orbital on the defect, the difference of the two curves is extended as a straight line. Levels have Kumagai and Oba's correction (Phys. Rev. B 89, 195205), and count from that method's own band edges. The ions beyond the cell are added, as a second vibration that a point charge displaces, to the relaxation energies, Huang–Rhys factors, light, barriers and cross-sections. Cross-sections follow Alkauskas, Yan and Van de Walle (Phys. Rev. B 90, 075202), on each method's anharmonic curves. All take HSE06's electron–phonon coupling with the bands within 26 meV of the edge, uncorrected for the cell's charge, and a point charge's Sommerfeld factor at HSE06's harmonic mean mass. That analysis is by our own code. There is no spin–orbit coupling, dispersion term, vibrational entropy or narrowing of the gap by vibrations.", "lab_check": {"result": "This kind missed most of the marks that were set before it was compared with measurements. Only its levels passed. The figures are HSE06's, mostly for Si, Ge and GaN, and no gate oxide or silicon nitride was checked.", "levels": "Passed in HSE06 and DD-r²SCAN, and missed in the other two. 55 of 57 were found, and missed by 0.13 eV on average (10% of the gap), and by up to 0.67. DD-r²SCAN's missed by 0.13, HISS's by 0.18 and r²SCAN's by 0.28. Differences within a host missed by 0.14 eV, which is 90% of their mean size, though those over 0.2 eV had the right sign in 93% of pairs. The only three in oxides (Ga₂O₃ and ZnO) were all about 0.4 eV too shallow (34 to 71% of their depth). HSE06's gaps of GaN and AlN are 8% too narrow, and the other hybrids' 5 to 16% too wide. Oxides' gaps may be further off.", "relaxation_energies": "Missed. 20 were too large by 0.17 eV on average (53% of the measured mean), as an offset and not a factor, and the other hybrids' were larger still. In GaN about 0.07 eV of that comes from how the measured ones are defined. Changes within a host were good to 28%, and those over 0.1 eV had the right sign in 96% of pairs. Ten phonon energies were 37% too low, largely as they leave out the ions beyond the cell.", "light": "Missed. All 16 energies were too low, by 0.45 eV on average (17%; DD-r²SCAN's missed by 12% and HISS's by 11%) and by up to 1.3 in ZnO, though changes over 0.2 eV within a host all had the right sign. Ten widths in GaN were within 11% on average, but their order was unreliable.", "cross_sections": "Missed badly. 30 of 44 got a value. The 16 that release under three times their relaxation energy were off by a median factor of 10, and by up to 10⁵. The other 14 were off by a median factor of about 6,000, and by up to 10¹⁰ or more, nearly all too low, as were all 7 at attractive centres.", "barriers": "Missed. The cross-sections' own had a value for only 11, which missed by 0.02 eV on average, or as much as their size. Of the 16 classical barriers on the curves, 8 were under 0.1 eV, and the rest were 0.12 to 2.3 eV. So a high barrier or a small cross-section here doesn't show that the real capture is slow."}, "known_error": "A random sample, of 69 levels of 25 defects, was repeated in HSE06 in a cell about twice as large, at one k-point. In gaps over 2 eV the levels moved by 0.3% of the gap on average, the relaxation energies by 1.5% of their mean and the barriers by 5% of theirs. In narrower gaps those were 1.3%, 7% and 27%, the last mostly in a few cases. Cross-sections typically moved under twofold, but at worst by over 10⁵ (in Ge). By the later, fuller set of those repeats, about one in nine distances between the minima, and one in seven Huang–Rhys factors, moved by 10% or more. Searching 26 crossings in all coordinates changed their barriers by about 20% of their mean, and lowered 5 by over 0.1 eV. In a small cell, VASP's HSE06 repeated 172 sums of the two relaxation energies to 0.3% of their mean in the wider gaps, and to 0.5% in the narrower. In one more it ended in another electronic state, and was 55% higher. A barrier that rests on an extended curve is rough. Searching 61 defects again, with three times the random moves, found a lower state at 7 of their 183 stable charges (4%).", "definitions": "Q is the mass-weighted distance along the straight line from the higher charge's minimum (x = 0) to the lower's (x = 1). A charge's relaxation energy is its energy at the other's structure above its own minimum. Its phonon energy is from the cell's curvature along Q about that minimum, and its Huang–Rhys factor counts the phonons in its relaxation. A barrier on the curves is the least classical energy at which the two states meet, with the carrier at its band's edge. Tunnelling or a crossing off the line can make a real activation energy far lower, and a repulsive centre's field adds to it. Marcus's is (released − λ)²/4λ, for the mean relaxation energy λ, where the two are within twofold. A capture is inverted if it releases more than the final charge's relaxation energy. Light's energies are vertical ones, between the level and that band's edge. They're given where they lie in the gap and both charges keep the carrier on the defect, and don't show that it glows. A width is at half height, for a Gaussian. It takes one vibration along the line for all those in the cell, and so is narrower than they would give wherever soft and stiff ones both take part. A cross-section is for direct capture by many phonons alone, into one final structure, and is the coefficient over √(3kT/m), with the density-of-states mass. It leaves out capture through excited or hydrogen-like states, other vibrations, Auger capture and light, so a real one can be far larger. The carrier is taken to be in its band, though many oxides trap holes by themselves. A host's atom between the sites, with an empty site beside it, has sometimes just swung aside by about 1 Å, with its bonds whole. A small v is a vacancy.", "notes_with_values_in_HSE06_unless_they_name_another_method": ["Some of these results are doubtful; see the notes after them."], "band_gap_eV": {"HSE06": 3.14, "DD-r²SCAN": 3.5, "HISS": 3.68, "r²SCAN": 2.61}, "level_above_valence_band_eV": {"HSE06": 0.9, "DD-r²SCAN": 1.15, "HISS": 1.31, "r²SCAN": 0.61}, "distance_between_the_minima_u½Å": {"HSE06": 1.49, "DD-r²SCAN": 2.89, "HISS": 3.16, "r²SCAN": 1.39}, "longest_move_of_an_atom_Å": {"HSE06": 0.21, "DD-r²SCAN": 0.36, "HISS": 0.39, "r²SCAN": 0.19}, "part_of_each_relaxation_energy_from_ions_beyond_the_cell_eV": 0.09, "states": [{"charge": 0, "net_spin_μB": 1, "structure_in_HSE06": "One P lies on a 4-fold site of C, with 4 Si at 2.15 to 2.20 Å. One O lies between the sites, with 3 Si at 1.72 to 1.73 Å and 1 C at 2.03 Å. Those two atoms are 3.92 Å apart.", "relaxation_is_a_rough_one_from_an_extended_curve_in": "r²SCAN", "relaxation_energy_eV": {"HSE06": 0.65, "DD-r²SCAN": 0.76, "HISS": 1.03, "r²SCAN": 0.51}, "phonon_energy_meV": {"HSE06": 53, "DD-r²SCAN": 30, "HISS": 33, "r²SCAN": 50}, "Huang_Rhys_factor": {"HSE06": 11.0, "DD-r²SCAN": 23.0, "HISS": 30.0, "r²SCAN": 9.2}}, {"charge": -1, "net_spin_μB": 0, "structure_in_HSE06": "One P lies on a 4-fold site of C, with 4 Si at 2.14 to 2.19 Å. One O lies between the sites, with 3 Si at 1.64 to 1.73 Å. Those two atoms are 3.84 Å apart.", "relaxation_energy_eV": {"HSE06": 0.98, "DD-r²SCAN": 1.79, "HISS": 2.01, "r²SCAN": 0.86}, "phonon_energy_meV": {"HSE06": 58, "DD-r²SCAN": 59, "HISS": 60, "r²SCAN": 58}, "Huang_Rhys_factor": {"HSE06": 16.0, "DD-r²SCAN": 30.0, "HISS": 33.0, "r²SCAN": 14.0}}], "electron_capture": {"reaction": "P_C–O_i(0) + e⁻ → P_C–O_i(-1)", "centre": "neutral", "energy_released_eV": {"HSE06": 2.24, "DD-r²SCAN": 2.35, "HISS": 2.37, "r²SCAN": 2.0}, "barrier_rests_on_an_extended_curve_in": "HSE06 and r²SCAN", "barrier_on_the_curves_eV": {"DD-r²SCAN": 0.07, "HISS": 0.03}, "Marcus's_barrier_eV": {"HSE06": 0.63, "HISS": 0.12, "r²SCAN": 0.63}, "emitted_light_eV": {"HSE06": 1.26, "DD-r²SCAN": 0.57, "HISS": 0.36, "r²SCAN": 1.14}, "its_width_at_0_K_eV": {"HSE06": 0.6, "r²SCAN": 0.57}, "absorbed_light_that_frees_the_carrier_eV": {"HSE06": 2.89, "DD-r²SCAN": 3.11, "HISS": 3.4}, "direct_multiphonon_cross_section_at_300_K_cm²": {"HSE06": 9.4e-19, "r²SCAN": 1.9e-18}, "in_HSE06": {"coupling_eV_per_u½Å": 0.024, "coupling_taken_at": "P_C–O_i(-1)", "Sommerfeld_factor_at_300_K": 1.0, "coefficient_at_300_K_cm³_per_s": 1.9e-11, "cross_section_cm²": {"150 K": 5e-19, "450 K": 2.5e-18}, "its_activation_energy_near_300_K_eV": 0.05}}, "hole_capture": {"reaction": "P_C–O_i(-1) + h⁺ → P_C–O_i(0)", "centre": "attractive", "energy_released_eV": {"HSE06": 0.9, "DD-r²SCAN": 1.15, "HISS": 1.31, "r²SCAN": 0.61}, "barrier_rests_on_an_extended_curve_in": "HSE06, DD-r²SCAN, HISS and r²SCAN", "barrier_on_the_curves_eV": {"HSE06": 0.06, "DD-r²SCAN": 0.02, "HISS": 0.01, "r²SCAN": 0.01}, "Marcus's_barrier_eV": {"HSE06": 0.0, "HISS": 0.01, "r²SCAN": 0.0}, "emitted_light_eV": {"HSE06": 0.25, "DD-r²SCAN": 0.39, "HISS": 0.28}, "absorbed_light_that_frees_the_carrier_eV": {"HSE06": 1.88, "DD-r²SCAN": 2.94, "HISS": 3.32, "r²SCAN": 1.46}, "doubts_on_the_cross_section": "With the coupling at P_C–O_i(-1) instead, HSE06 gives 7.5e-15 cm². An attractive centre often captures much faster through its hydrogen-like states.", "direct_multiphonon_cross_section_at_300_K_cm²": {"HSE06": 1.8e-17, "r²SCAN": 3.8e-17}, "in_HSE06": {"coupling_eV_per_u½Å": 0.0006, "coupling_taken_at": "P_C–O_i(0)", "Sommerfeld_factor_at_300_K": 13.0, "coefficient_at_300_K_cm³_per_s": 1.6e-10, "cross_section_cm²": {"150 K": 3.3e-17, "450 K": 1.3e-17}, "its_activation_energy_near_300_K_eV": -0.02}}, "agreement_between_methods": {"the_level_lies": {"in the gap's lower half": "HSE06, DD-r²SCAN, HISS and r²SCAN"}, "the_lower_barrier_on_the_curves_is": {"the hole's": "HSE06 and r²SCAN", "neither, within 0.05 eV or both too high": "DD-r²SCAN and HISS"}, "the_electron's_capture_is": {"inverted": "HSE06, DD-r²SCAN, HISS and r²SCAN"}, "the_hole's_capture_is": {"inverted": "HSE06, DD-r²SCAN, HISS and r²SCAN"}, "range_of_λ_among_the_hybrids_as_percent_of_its_mean": 59}, "atoms_in_HSE06": {"orbital_that_takes_the_carrier": "By Löwdin's projections at x = 0.5 and one k-point, which can make like atoms differ, it has 36% on C1 (mostly p) and 24% on O1 (mostly p), and 5% on the half of the atoms that is furthest from the defect.", "bonds_and_near_distances_that_change_most_Å_from_0_to_-1": ["O1–C1 2.03 → 2.24", "Si2–C1 2.060 → 1.961", "Si3–C1 2.049 → 1.957", "Si1–O1 1.725 → 1.643", "Si3–C8 1.892 → 1.956", "Si2–C7 1.888 → 1.948", "Si7–C6 1.882 → 1.843"], "columns": "atom | place at x = 0, in Å from the defect's middle | move to x = 1, in Å | moments at x = 0 and 1, in μB | Bader charges likewise", "nearest_atoms": ["P1 | 0.00 -1.89 -0.53 | 0.00 -0.02 -0.01 | 0.00 0.00 | -2.11 -2.12", "O1 | 0.00 1.89 0.53 | 0.00 -0.16 0.14 | 0.24 0.00 | -1.62 -1.78", "Si1 | 0.00 0.20 0.17 | 0.00 -0.04 0.04 | 0.02 0.00 | 2.91 2.92", "Si2 | -1.58 2.47 0.13 | 0.12 0.01 -0.01 | 0.04 0.00 | 2.89 2.90", "Si3 | 1.58 2.48 0.13 | -0.12 0.01 -0.01 | 0.04 0.00 | 2.89 2.90", "C1 | 0.00 3.54 -0.65 | 0.00 0.01 0.01 | 0.36 0.00 | -2.33 -2.82", "Si4 | 1.73 -2.94 0.18 | 0.00 -0.01 0.00 | 0.00 0.00 | 2.80 2.79", "Si5 | -1.73 -2.95 0.18 | 0.00 0.00 0.00 | 0.00 0.00 | 2.80 2.79", "Si6 | 0.00 -1.95 -2.68 | 0.00 0.00 0.00 | 0.00 0.00 | 2.82 2.82", "C2 | 1.63 2.54 2.06 | -0.01 0.01 0.01 | 0.00 0.00 | -2.80 -2.79", "C3 | -1.63 2.54 2.06 | 0.01 0.01 0.01 | 0.00 0.00 | -2.80 -2.79", "C4 | 1.68 0.69 -0.59 | -0.02 -0.01 -0.01 | 0.00 0.00 | -2.83 -2.82", "C5 | -1.67 0.69 -0.59 | 0.02 -0.01 -0.01 | 0.00 0.00 | -2.83 -2.82", "C6 | 0.00 -0.14 2.04 | 0.00 -0.07 0.04 | 0.03 0.00 | -2.80 -2.81", "Si7 | 0.00 -1.93 2.61 | 0.00 -0.03 0.03 | 0.01 0.00 | 2.85 2.86", "C7 | -3.09 3.38 -0.54 | 0.03 -0.01 0.01 | 0.01 0.00 | -2.86 -2.86", "C8 | 3.10 3.40 -0.53 | -0.03 -0.01 0.01 | 0.01 0.00 | -2.86 -2.85"]}, "curves_in_HSE06": {"columns": "x | Q in u½Å | the cell's energy in eV above its own minimum, of P_C–O_i(0) | of P_C–O_i(-1). Brackets mark a point that the curve leaves out, as one charge's electrons are changing their state there or before it, and a dash one that wasn't obtained.", "points": ["-1.99 | -2.95 | 2.146 | –", "-1.35 | -2.01 | 1.349 | (4.028)", "-0.88 | -1.31 | 0.600 | (2.929)", "-0.45 | -0.66 | 0.153 | 1.820", "0.00 | 0.00 | 0.000 | 0.888", "0.25 | 0.37 | 0.044 | 0.503", "0.50 | 0.74 | 0.170 | 0.225", "0.75 | 1.11 | 0.356 | 0.056", "1.00 | 1.49 | 0.559 | 0.000", "1.39 | 2.07 | (0.830) | 0.141", "1.82 | 2.70 | – | 0.601", "2.24 | 3.33 | – | 1.401", "2.69 | 4.00 | – | 2.602"]}, "host_crystal": {"primitive_cell_Å": ["3.0779 0.0000 0.0000", "-1.5390 2.6655 0.0000", "0.0000 0.0000 10.0772"], "supercell_matrix": [[0, 4, 0], [2, -1, -1], [-5, -2, 0]], "nearest_image_Å": 12.3, "means_over_directions_in_r²SCAN": {"optical_permittivity": 6.64, "static_permittivity": 10.0, "mean_longitudinal_optical_phonon_meV": 121}, "masses_of_one_band_and_valley_in_HSE06": {"electron": {"density_of_states": 0.35, "harmonic_mean": 0.34}, "hole": {"density_of_states": 1.6, "harmonic_mean": 0.68}}}, "notes_on_the_results": {"notes_with_values_in_HSE06_unless_they_name_another_method": ["P_C–O_i(0) is never the lowest charge (a negative U), by at least 1.43 eV: +1 and -1 are equal at 2.34 eV from the valence band's edge.", "When the lowest P_C–O_i(0) was given an electron, it relaxed to a state 2.49 eV above the lowest P_C–O_i(-1).", "In DD-r²SCAN and HISS an atom ended over 0.25 Å from its start, so the values are for another structure than HSE06's.", "In DD-r²SCAN and HISS the carrier changes its orbital on the defect between the minima. The curves keep to one orbital, so barriers beyond that change are less sure.", "At the charge 0 the two parts aren't bonded to each other, but lie on opposite sides of one Si.", "At the charge -1 the two parts aren't bonded to each other, but lie on opposite sides of one Si."]}, "run_times": ["HSE06 relaxation and search for lower electronic states in our DFT code, 4 runs (161 atoms): 26 to 47 s each on one H100.", "HSE06 in our DFT code: both charges' relaxations, the points of both curves, and the searches for lower electronic states (161 atoms): 302 s on one H100.", "HSE06 relaxation of the perfect supercell, and band edges in the primitive cell, in our DFT code (160 atoms): 17 s on one H200.", "HSE06 electron–phonon couplings with the band edges in our DFT code (161 atoms): 155 s on one H100.", "DD-r²SCAN in our DFT code: both charges' relaxations, the points of both curves, and the searches for lower electronic states (161 atoms): 319 s on one H100.", "DD-r²SCAN relaxation of the perfect supercell, and band edges in the primitive cell, in our DFT code (160 atoms): 22 s on one H200.", "HISS in our DFT code: both charges' relaxations, the points of both curves, and the searches for lower electronic states (161 atoms): 282 s on one H100.", "HISS relaxation of the perfect supercell, and band edges in the primitive cell, in our DFT code (160 atoms): 24 s on one H200.", "r²SCAN in our DFT code: both charges' relaxations, the points of both curves, and the searches for lower electronic states (161 atoms): 1,259 s on 32 vCPUs (AMD EPYC 9755).", "r²SCAN relaxation of the perfect supercell, and band edges in the primitive cell, in our DFT code (160 atoms): 27 s on 32 vCPUs (AMD EPYC)."]}